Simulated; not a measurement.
{"title": "SiH₂(g) → SiH₂*, at a bare C atom at a step's edge on otherwise H-covered 4H-SiC(0001) with bilayer steps", "sort": "addition to dangling bonds", "process": "epitaxy on 4H-SiC from the vapour, or its doping, pretreatment or contamination", "equation": "SiH₂(g) → SiH₂*", "surface": "H-covered 4H-SiC(0001) with bilayer steps: the face that ends in Si, with a strip of the top bilayer, four zigzag chains wide, that runs along ⟨11-20⟩ and repeats every eight. The slab is two atomic layers thinner between the strips. The site is at the edge that ends in atoms with one dangling bond each. At the other edge, a top atom of Si is bonded to the lower terrace, and one of C bears two H. The terraces are far narrower than an off-axis wafer's, and only one of the polytype's two sorts of bilayer is on top. Each dangling bond bears H, except at the reacting site. The site is two neighbouring atoms of a step's edge (C and C), of which the first bears nothing and the second H. The step takes place at the first of those two atoms. What it costs to uncover a site isn't counted. In the equation, * marks a group on the surface.", "molecules": ["silylene"], "series": [{"series": "addition to dangling bonds, as the face changes (reaction: SiH₂(g) → SiH₂*; crystal: 4H-SiC; cover of the other sites: H; other atom's group: H)", "what_changes": "the face", "here": "(0001) with bilayer steps, at a bare C atom at a step's edge"}, {"series": "addition to dangling bonds, as the reaction changes (crystal: 4H-SiC; face: (0001) with bilayer steps; cover of the other sites: H; other atom's group: H; at a bare C atom at a step's edge)", "what_changes": "the reaction", "here": "SiH₂(g) → SiH₂*"}], "method": {"slab": "The slab has 6 atomic layers, and was built at the bulk's r²SCAN+rVV10 lattice constants. Its lowest two layers are held, as is the underside's ending of H. The top's reconstruction and cover were chosen, and weren't tested against others. For this record DFT relaxed all but the 96 held atoms of the slab's 223 (Si₈₀C₈₀H₆₃), in a periodic cell of 12.30 by 21.30 Å at 90° (2.62 nm²) that is 22.5 Å high.", "dft": "Plane-wave PAW DFT in our DFT code, with a cutoff of 510 eV (around which the plane waves fade out), the single k-point (0.25, 0.25), Gaussian smearing of 0.02 eV and a dipole correction. Each gas is one molecule in a box, at the same cutoff. Structures were converged on r²SCAN+rVV10's own forces, to 0.03 eV/Å unless a doubt says otherwise, by our optimiser, in which a learned potential only chooses the next point. Each energy is then a single point with a search for lower electronic states, magnetic ones included. The values in HSE06-D3(BJ), rev-vdW-DF2, RPBE and ωB97M-V are such single points on r²SCAN+rVV10's structures, and not those methods' own minima or saddles. RPBE has no dispersion term, so can put a state that dispersion binds, as it does a large adsorbed molecule, far too high.", "search": "Paths were searched with the potential PET-MAD (PET-MAD-S 1.6, learned from r²SCAN without spin), with D3(BJ) added. From 1 choice of reacting atoms it relaxed 80 poses with the bonds half made, tried to climb from 13 of them to saddles, and drove the bonds from 10 other starts, and found 10 paths, repeats included. One of the lowest paths was then tried in DFT. A lower path, or another reaction altogether, may exist. Any barrier between the gas and the path's start wasn't searched for in DFT.", "clusters": "A value “on a cluster” is the slab's in ωB97M-V, plus the named method's less ωB97M-V's on CH11Si4, which is cut from each structure around the reacting atoms, with H on its 7 cut bonds. A gas is its own cluster. Those runs are our DFT code's, all-electron and scalar-relativistic, with the functionals in x2c-TZVPPall with added diffuse functions, and with no counterpoise correction. CCSD(T) is on restricted Hartree–Fock orbitals, with a frozen core and frozen natural orbitals, in x2c-TZVPPall, and MP2 adds the step to x2c-QZVPPall with diffuse functions, without extrapolating. Whatever the cluster leaves out, such as most of a molecule's binding by dispersion, stays the hybrid's. As a test of the cut, the change from r²SCAN+rVV10 to ωB97M-V in the reaction energy differs by 0.06 eV between cluster and slab, or 2% of that value.", "zero_point_terms": "They are harmonic, from the vibrations of 9 atoms at and around the reacting bonds, with all the others held. Each is for r²SCAN+rVV10's own states, and needn't suit a method whose value is between others.", "warnings": "The optimiser's points go through the program's interface for dynamics, which can warn of a trajectory's energy whenever the search jumps to an unrelated structure. A real change of electronic state at a given structure shows against its single point, and is then listed as a doubt."}, "known_errors": ["This sort of step missed our check against measurements. Against the measured activation energy of acetylene's sticking on Si(001), with zero-point terms added and the lowest of our mechanisms, r²SCAN+rVV10 was 0.50 eV too low (311% of its size). On the same structures the error was 0.48 eV (302%) in HSE06-D3(BJ), 0.41 eV (255%) in rev-vdW-DF2, 0.01 eV (6%) in RPBE. An apparent activation energy of sticking is only a rough measure of the saddle's energy from the gas.", "In 94 random steps of this kind, a second search with two to four times the tries found a path more than 0.1 eV lower, or one with no barrier, in 6, where barriers averaged 1.0 eV. Six slower ones hadn't ended, and neither search can find a mechanism that wasn't among its routes.", "On our structures, mostly of non-metals, VASP's single points repeated 133 of r²SCAN+rVV10's barriers to 0.008 eV on average (1% of their mean size), and 159 reaction energies to 0.012 eV (1%). A finer k-mesh moved such values by under 0.01 eV on average (under 1%), and by 0.17 eV at most.", "Energies are electronic ones, extrapolated to no smearing, with no zero-point, thermal or entropy terms and no spin–orbit coupling. They hold for this slab and coverage, and the slab's size wasn't varied for this case."], "doubts": ["Some of these results are doubtful; see the notes after them."], "reacting_bonds": {"site_and_mechanism": "one Si atom bonds to the bare site", "bonds_to_form": ["Si224–C30"]}, "outcome": "No barrier was found along this path. DFT followed it downhill to the reacted state. It starts 0.29 eV below the reactants apart, with the gas's nearest atom 3.4 Å from one of the surface's.", "values": [{"quantity": "barrier from the path's start to its end", "definition": "No saddle was found, in r²SCAN+rVV10. The other methods didn't test that.", "eV": {"r²SCAN+rVV10": 0.0}}, {"quantity": "reaction energy", "definition": "The energy of the path's end less that of the reactants apart. It's negative where the step releases energy. The product is the minimum in which this path ends, and may not be the lowest.", "eV": {"r²SCAN+rVV10": -3.2, "CCSD(T) on a cluster": -3.07, "HSE06-D3(BJ)": -3.37, "rev-vdW-DF2": -3.0, "RPBE": -2.4, "ωB97M-V": -3.02}, "agreement": "The slab's 4 methods with dispersion agree on the sign, and span 0.37 eV, or 12% of r²SCAN+rVV10's value. RPBE, without dispersion, has the same sign as r²SCAN+rVV10.", "zero_point_term_to_add_eV": {"r²SCAN+rVV10": 0.16}}], "states": {"about": "All of these are r²SCAN+rVV10's, unless a key names another method. An atom's number is its place in the cell, and a bonded neighbour is any atom within about 1.3 times the sum of the covalent radii, which at a saddle can be a mere contact. Energies count from the surface before the step, with any arriving gas far away. Stiff vibrations are the harmonic ones above 1300 cm⁻¹, of the atoms around the reacting bonds alone. Bader's charges are left out where their basins were doubtful, and on a slab with covalent bonds between like atoms, where their signs can mislead. Löwdin's are on another scale, and are too positive by the electrons that their orbitals miss, as their mean shows. Atoms' moments are Hirshfeld's. A slab's gap and edges are those of the whole thin slab at its k-points, surface states and underside included, so they aren't the material's own. Those points omit Γ, so they can overstate even the slab's gap, and serve only to compare states. Where a molecule has no bound empty level, its LUMO is a state of its box. The dipole is the whole cell's, and is positive where its positive end is on top.", "in_order": [{"state": "the surface before the step", "is": "a minimum", "stiff_vibrations_per_cm": [2177, 2184], "bonded_neighbours_Å": {"C30": "Si15 1.85, Si14 1.85, Si46 1.85"}, "loewdin_charges_e": {"C30": -0.78, "mean of all atoms": 0.04}, "moments_muB": {"cell": 1.0, "C30": 0.61}, "gap_eV": {"r²SCAN+rVV10": 1.69, "HSE06-D3(BJ)": 2.38}, "band_edges_from_the_vacuum_eV": {"r²SCAN+rVV10": {"highest_filled": -5.94, "lowest_empty": -4.25}, "HSE06-D3(BJ)": {"highest_filled": -6.32, "lowest_empty": -3.94}}, "dipole_e_Å": -2.4}, {"state": "the arriving gas", "is": "a molecule of SiH₂", "stiff_vibrations_per_cm": [2040, 2044], "bonded_neighbours_Å": {"Si224": "H226 1.52, H225 1.52"}, "loewdin_charges_e": {"Si224": 0.29, "mean of all atoms": 0.05}, "homo_lumo_gap_eV": {"r²SCAN+rVV10": 2.58, "HSE06-D3(BJ)": 3.01}}, {"state": "the path's start", "is": "no minimum, but the point from which DFT's free relaxation began, as the potential's search placed it", "energy_eV": -0.29, "lengths_Å": {"Si224–C30": 3.71}}, {"state": "the path's end", "is": "a minimum", "energy_eV": -3.2, "lengths_Å": {"Si224–C30": 1.89}, "stiff_vibrations_per_cm": [2140, 2161, 2180, 2186], "bonded_neighbours_Å": {"C30": "Si14 1.89, Si15 1.89, Si224 1.89, Si46 1.90", "Si224": "H226 1.49, H225 1.49, C30 1.89"}, "loewdin_charges_e": {"C30": -0.99, "Si224": 0.51, "mean of all atoms": 0.04}, "moments_muB": {"cell": 1.0, "Si224": 0.59}, "gap_eV": {"r²SCAN+rVV10": 1.92, "HSE06-D3(BJ)": 2.32}, "dipole_e_Å": -2.45}]}, "structures": {"about": "Positions in Å of the reacting groups and the atoms that hold them, with the vacuum along +z. The slab is periodic in its plane, so two bonded atoms may be printed a cell apart. The minima and saddles are r²SCAN+rVV10's.", "the path's start": "Si14 3.06 8.78 12.77; Si15 6.16 8.79 12.76; C30 4.61 9.52 12.08; Si46 4.61 9.76 10.24; Si224 4.63 11.73 15.06; H225 4.42 11.13 16.43; H226 5.94 12.42 15.41", "the path's end": "Si14 3.08 8.75 12.76; Si15 6.15 8.75 12.76; C30 4.61 9.68 12.17; Si46 4.61 9.76 10.27; Si224 4.61 11.29 13.16; H225 3.41 11.33 14.04; H226 5.82 11.34 14.04"}, "notes_on_the_results": {"doubts": ["The single point of the arriving gas has a force of 0.24 eV/Å, where the run that made its structure had 0.01."]}, "run_times": ["relaxations with the learned potential PET-MAD and D3(BJ) (223 atoms): 38 s on 8 vCPUs (AMD EPYC).", "search for the step's paths with the learned potential PET-MAD and D3(BJ) (226 atoms): 1,468 s on 16 vCPUs (AMD EPYC).", "r²SCAN+rVV10 relaxation in our DFT code, with the learned potential PET-MAD choosing the steps (223 atoms): 204 s on 16 vCPUs (AMD EPYC).", "r²SCAN+rVV10 single point in our DFT code, with a search for lower electronic states, 3 runs (223 to 226 atoms): 138 to 516 s each on 16 vCPUs (AMD EPYC, Intel Xeon).", "r²SCAN+rVV10 relaxation of a molecule in our DFT code, with the learned potential PET-MAD choosing the steps (3 atoms): 16 s on 8 vCPUs (AMD EPYC).", "r²SCAN+rVV10 single point of a molecule in our DFT code, with a search for lower electronic states (3 atoms): 55 s on 8 vCPUs (AMD EPYC).", "r²SCAN+rVV10 search for saddles and their ends in our DFT code, with the learned potential PET-MAD choosing the steps (226 atoms): 1,125 s on 16 vCPUs (AMD EPYC).", "rev-vdW-DF2 single point of a molecule in our DFT code, with a search for lower electronic states (3 atoms): 14 s on 8 vCPUs (AMD EPYC).", "RPBE single point of a molecule in our DFT code, with a search for lower electronic states (3 atoms): 8 s on 8 vCPUs (AMD EPYC).", "HSE06-D3(BJ) single point of a molecule in our DFT code, with a search for lower electronic states (3 atoms): 20 s on 8 vCPUs (AMD EPYC).", "ωB97M-V single point of a molecule in our DFT code, with a search for lower electronic states (3 atoms): 45 s on 8 vCPUs (AMD EPYC).", "rev-vdW-DF2 single point in our DFT code, with a search for lower electronic states, 2 runs (223 to 226 atoms): 140 to 172 s each on 16 vCPUs (AMD EPYC).", "RPBE single point in our DFT code, with a search for lower electronic states, 2 runs (223 to 226 atoms): 103 to 152 s each on 16 vCPUs (AMD EPYC).", "HSE06-D3(BJ) single point in our DFT code, with a search for lower electronic states, 2 runs (223 to 226 atoms): 28 to 29 s each on one H200.", "ωB97M-V single point in our DFT code, with a search for lower electronic states, 2 runs (223 to 226 atoms): 83 to 93 s each on one H200.", "r²SCAN+rVV10 force constants by finite differences in our DFT code, 2 runs (223 to 226 atoms): 956 to 2,204 s each on 16 vCPUs (AMD EPYC).", "r²SCAN+rVV10 force constants by finite differences in our DFT code (3 atoms): 43 s on 8 vCPUs (AMD EPYC).", "single points of a molecule or a capped cluster in HSE06-D3(BJ), ωB97M-V, r²SCAN+rVV10, in a triple-zeta basis, in our DFT code, 3 runs (3 to 16 atoms): 4 to 18 s each on 8 vCPUs (AMD EPYC).", "CCSD(T) of a molecule or a capped cluster in a triple-zeta basis, with MP2 in a quadruple-zeta one, in our DFT code, 3 runs (3 to 16 atoms): 5 to 210 s each on 8 vCPUs (AMD EPYC)."]}